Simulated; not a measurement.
{"material": "amorphous Si₇₅P₁₈Al₇ oxide", "family": "silicate glasses and oxynitrides", "design": {"base": "Si", "second": "P", "second_percent": 18, "third": "Al", "third_percent": 7, "fourth": null, "fourth_percent": 0, "nitrogen": 0}, "nominal_atomic_percent": {"Al": 2.29, "O": 67.27, "P": 5.89, "Si": 24.55}, "method": "One cell of this glass, which learned potentials quenched from the melt and DFT then relaxed. One cell's values scatter about the glass's. Springs kept the hot anions from pairing. So fast a quench leaves more disorder than a real glass has, and the composition may really crystallise or unmix. VASP then calculated the cells in r²SCAN+rVV10 at one k-point, without spin. A cell counts as relaxed if no force is over 0.15 eV/Å. A learned potential proposes how the ions follow a strain or a field, and directions in which it slides are pinned. That can leave one cell's modulus a fifth too high. The moduli are Voigt's averages, an upper bound. Neighbours are counted within 1.32 times the cation's usual distance to its three nearest anions, and their means are over the cations. The mean bond length averages each kind of bond's median. The formation energy is from the elements' crystals and molecules, whose runs had their own cutoff and k-meshes, with no correction. The electrons' responses are plain r²SCAN's. The spectrum is of independent electrons on a finer mesh, with the empty bands raised by HSE06's shift. Tauc's line is fitted where α is 30,000 to 200,000 per cm, and no gap is given where it ends well below the cells' lowest transitions. The index is at 633 nm, from ε∞ in a finite field, with that spectrum's dispersion.", "check_against_measurements": {"summary": "Against measurements on dense films and bulk glasses of oxides and oxynitrides, this method's mean error, and its root-mean-square error in a change, were: density 1% low and 5% (45 cases); Young's modulus 18% low and 21% (29 cases); index 1% high and 3% (34 cases); dielectric constant κ 3% low and 37% (76 cases); Tauc gap 13% low and 23% (31 cases, and 1 with no value). Over amorphous materials of all sorts, they were 1% high and 2% for 50 bond lengths, and 1% high and 13% for 53 coordination numbers. No formation energy or thermal conductivity was compared.", "properties": {"density": {"bar": "met", "least_change_taken_as_resolved": "12%"}, "Young's modulus": {"bar": "missed, with an error in a change of 21% (23% among films), against a bar of 11% and 64% for predicting no change", "least_change_taken_as_resolved": "26%"}, "refractive index": {"bar": "missed, with an error in a change of 4.1% among films, against a bar of 3.5% and 19% for predicting no change", "least_change_taken_as_resolved": "7%"}, "dielectric constant κ": {"bar": "missed, with an error in a change of 37% (45% among films), against a bar of 15% and 90% for predicting no change", "least_change_taken_as_resolved": "57%"}, "Tauc gap": {"bar": "missed, with an error in a change of 23%, against a bar of 9% and 39% for predicting no change", "least_change_taken_as_resolved": "26%"}, "mean bond length": {"bar": "missed, with an error in a change of 2.7% among films, against a bar of 2% and 22% for predicting no change", "least_change_taken_as_resolved": "4%"}, "mean coordination number": {"bar": "missed, with an error in a change of 13% (15% among films), against a bar of 10% and 69% for predicting no change", "least_change_taken_as_resolved": "17%"}}}, "atoms_in_the_cell": {"Al": 3, "O": 65, "P": 5, "Si": 24}, "density_g_per_cm3": 2.436, "youngs_modulus_gpa": 67.162, "mean_coordination": 4.031, "mean_bond_length_angstrom": 1.622, "formation_energy_ev_per_atom": -2.893, "static_dielectric_constant": 4.266, "refractive_index": 1.504, "tauc_gap_ev": 7.603, "bulk_modulus_gpa": 32.547, "shear_modulus_gpa": 29.047, "electronic_dielectric_constant": 2.237, "hse06_gap_between_levels_at_gamma_ev": 6.463, "failures": [], "structure_from_the_learned_potential": {"cubic_cell_side_angstrom": 10.981, "positions_angstrom": {"Al": [[10.808, 1.508, 4.827], [6.571, 8.262, 1.554], [7.523, 1.415, 5.085]], "O": [[5.346, 3.128, 8.28], [6.841, 7.149, 2.851], [2.168, 0.861, 1.951], [7.972, 2.723, 4.071], [2.901, 3.256, 0.998], [6.94, 0.284, 3.844], [9.177, 2.676, 7.675], [10.209, 0.692, 3.401], [0.132, 8.472, 7.818], [2.937, 0.698, 6.979], [0.521, 10.608, 9.302], [7.722, 7.784, 0.386], [9.047, 0.702, 5.664], [2.005, 7.431, 1.073], [1.337, 0.47, 5.029], [9.554, 1.891, 10.168], [3.509, 4.75, 9.053], [3.797, 0.376, 4.76], [0.45, 9.783, 2.313], [5.084, 0.565, 8.46], [7.805, 5.198, 7.236], [9.615, 6.812, 6.406], [6.085, 5.558, 9.1], [4.864, 0.29, 2.504], [5.557, 5.405, 4.326], [1.021, 7.49, 5.538], [9.785, 8.826, 10.08], [10.282, 6.782, 0.578], [5.241, 9.271, 4.311], [9.015, 9.47, 2.764], [0.462, 2.431, 0.809], [2.773, 4.27, 3.266], [9.049, 2.879, 1.608], [9.873, 4.241, 5.938], [4.817, 8.019, 1.167], [2.952, 9.555, 2.929], [7.302, 1.576, 8.962], [8.678, 6.547, 9.353], [3.046, 9.999, 8.885], [2.305, 6.571, 7.614], [8.143, 5.618, 4.569], [8.111, 4.035, 9.646], [4.69, 9.567, 6.811], [3.544, 7.117, 9.994], [7.08, 4.473, 2.391], [6.783, 1.733, 1.839], [4.792, 5.198, 6.817], [2.824, 2.559, 5.297], [5.989, 7.434, 6.002], [9.816, 0.273, 1.088], [3.698, 5.572, 1.297], [9.953, 9.242, 5.613], [6.422, 1.61, 6.392], [2.347, 1.243, 10.31], [0.222, 2.242, 6.429], [0.218, 4.165, 8.142], [1.204, 5.079, 1.499], [0.569, 2.936, 3.973], [3.524, 6.827, 5.271], [6.762, 10.105, 1.573], [1.256, 5.944, 9.998], [1.723, 4.933, 5.531], [2.167, 9.852, 0.321], [7.307, 9.71, 6.112], [9.213, 10.261, 7.91]], "P": [[2.639, 4.571, 1.771], [10.018, 10.482, 2.47], [2.636, 1.039, 5.512], [6.431, 0.329, 2.414], [10.476, 3.387, 7.135]], "Si": [[3.595, 7.183, 0.636], [5.866, 9.027, 5.813], [3.987, 10.645, 7.765], [2.605, 6.092, 9.117], [1.963, 1.924, 0.744], [2.144, 6.429, 6.011], [9.938, 1.87, 0.733], [6.067, 1.737, 7.945], [4.2, 10.274, 3.621], [1.927, 10.226, 1.871], [1.833, 3.679, 4.538], [7.729, 2.998, 2.521], [8.819, 5.486, 6.006], [10.688, 7.989, 6.328], [4.956, 4.667, 8.329], [0.85, 6.407, 0.509], [2.004, 10.67, 9.916], [8.86, 10.204, 6.322], [9.072, 7.48, 10.635], [4.995, 6.209, 5.592], [10.383, 9.55, 8.791], [7.691, 5.386, 8.852], [8.54, 2.566, 9.155], [6.93, 5.707, 3.481]]}}, "structure_relaxed_by_dft": {"cubic_cell_side_angstrom": 10.995, "positions_angstrom": {"Al": [[10.815, 1.51, 4.843], [6.577, 8.273, 1.569], [7.534, 1.423, 5.101]], "O": [[5.359, 3.136, 8.278], [6.85, 7.154, 2.864], [2.188, 0.858, 1.941], [7.986, 2.725, 4.081], [2.904, 3.263, 0.994], [6.948, 0.297, 3.864], [9.185, 2.68, 7.689], [10.224, 0.697, 3.414], [0.122, 8.487, 7.824], [2.954, 0.701, 6.969], [0.51, 10.628, 9.307], [7.74, 7.808, 0.408], [9.062, 0.709, 5.672], [2.01, 7.436, 1.077], [1.326, 0.474, 5.049], [9.563, 1.897, 10.185], [3.507, 4.752, 9.064], [3.78, 0.369, 4.743], [0.452, 9.813, 2.323], [5.081, 0.566, 8.472], [7.819, 5.213, 7.252], [9.633, 6.822, 6.397], [6.084, 5.564, 9.114], [4.884, 0.299, 2.51], [5.57, 5.398, 4.335], [1.029, 7.51, 5.546], [9.793, 8.837, 10.088], [10.296, 6.793, 0.574], [5.254, 9.289, 4.309], [9.035, 9.497, 2.779], [0.472, 2.423, 0.807], [2.762, 4.27, 3.26], [9.071, 2.881, 1.616], [9.884, 4.242, 5.962], [4.825, 8.027, 1.183], [2.963, 9.561, 2.912], [7.308, 1.576, 8.98], [8.674, 6.559, 9.38], [3.036, 10.007, 8.878], [2.315, 6.586, 7.621], [8.152, 5.61, 4.579], [8.114, 4.038, 9.654], [4.699, 9.585, 6.807], [3.553, 7.12, 10.013], [7.092, 4.473, 2.393], [6.817, 1.721, 1.851], [4.798, 5.214, 6.829], [2.817, 2.553, 5.286], [6.001, 7.442, 5.999], [9.833, 0.279, 1.101], [3.698, 5.573, 1.305], [9.967, 9.262, 5.615], [6.437, 1.601, 6.41], [2.359, 1.238, 10.31], [0.208, 2.241, 6.448], [0.216, 4.155, 8.158], [1.208, 5.081, 1.485], [0.552, 2.945, 3.993], [3.533, 6.837, 5.267], [6.774, 10.111, 1.607], [1.256, 5.965, 10.003], [1.733, 4.941, 5.541], [2.146, 9.857, 0.307], [7.317, 9.724, 6.116], [9.218, 10.278, 7.916]], "P": [[2.638, 4.573, 1.767], [10.038, 10.506, 2.482], [2.636, 1.036, 5.507], [6.448, 0.326, 2.435], [10.484, 3.384, 7.152]], "Si": [[3.603, 7.186, 0.644], [5.875, 9.038, 5.813], [3.991, 10.655, 7.769], [2.611, 6.102, 9.125], [1.979, 1.922, 0.732], [2.153, 6.443, 6.016], [9.958, 1.875, 0.734], [6.07, 1.737, 7.963], [4.206, 10.283, 3.612], [1.931, 10.236, 1.862], [1.827, 3.689, 4.541], [7.751, 3.0, 2.528], [8.832, 5.492, 6.017], [10.702, 8.004, 6.328], [4.955, 4.672, 8.338], [0.852, 6.415, 0.505], [1.999, 10.681, 9.915], [8.87, 10.219, 6.326], [9.082, 7.495, 10.657], [5.002, 6.215, 5.596], [10.388, 9.566, 8.799], [7.691, 5.397, 8.871], [8.547, 2.567, 9.17], [6.941, 5.707, 3.487]]}}, "run_times": ["melt and quench on the learned potential PET-MAD-S 1.6 (with VASP's single points, to correct its pressure), 6 runs (97 to 101 atoms): 5,665 to 7,804 s each on 4 vCPUs (AMD EPYC).", "r²SCAN+rVV10 relaxation in VASP, 6 runs (97 to 101 atoms): 275 to 1,672 s each on 16 vCPUs (AMD EPYC, Intel Xeon).", "r²SCAN response to a field in VASP, 4 runs (97 to 101 atoms): 1,272 to 2,409 s each on 16 vCPUs (AMD EPYC).", "r²SCAN response to a field in VASP (again, by damped steps, as the Born charges had missed their sum rule), 2 runs (98 to 101 atoms): 1,337 to 2,002 s each on 16 vCPUs (Intel Xeon).", "r²SCAN+rVV10 force constants in VASP, 4 runs (97 to 101 atoms): 390 to 975 s each on 16 vCPUs (AMD EPYC, Intel Xeon).", "r²SCAN+rVV10 elastic constants in VASP, 6 runs (97 to 101 atoms): 513 to 1,623 s each on 16 vCPUs (AMD EPYC, Intel Xeon).", "HSE06 levels in VASP, 4 runs (97 to 101 atoms): 137 to 202 s each on 16 vCPUs (AMD EPYC, Intel Xeon).", "r²SCAN optical spectrum in VASP, 4 runs (97 to 101 atoms): 566 to 917 s each on 16 vCPUs (AMD EPYC)."]}